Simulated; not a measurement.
{"formula": "Sr2CrTiO6", "space_group": "C2/m", "property": "relaxed structure and formation energy", "method": {"name": "r²SCAN+U (U = 1 eV on Cr and 1.4 eV on Ti)", "program": "dft", "known_error": "On oxides and halides with a U in our tests, it missed measured formation enthalpies by 0.03 eV per atom and volumes by 1% on average. Its competing phases and elements may have used any of our builds. Put on one zero, their energies agreed within 0.13 meV per atom in nine of ten, but about one magnetic run in fifty ended in another state."}, "notes": ["A learned potential took the relaxation's first steps, and DFT finished it. No distortion of lower symmetry was looked for, except any that an order of spins or orbitals brings, so the crystal may be unstable against one.", "The hull is built from a list of measured and predicted phases of these elements, in the same method. Most of those were relaxed by a learned potential and then loosely by DFT, which in a few left the potential's cell as it was.", "The energies of the metals with a U, and of O₂, F₂ and Cl₂, each have a shift that is fitted to measured formation enthalpies.", "A label such as O1 counts that element's sites, in the structure's order.", "The formation energy is relative to fcc Sr (ferromagnetic in r²SCAN, unlike the real metal; the moments lower that metal by about 8 meV per Sr atom), Cr's fitted energy, Ti's fitted energy and O₂'s fitted energy.", "Our list of phases has no other structure of this formula, so none was compared.", "Its gap is called direct or indirect in the zone of the magnetic cell, which is twice as large as the crystal's primitive cell and folds its bands.", "r²SCAN+U can choose the wrong magnetic order, or give one to a crystal that really has none.", "With a U, an order of the d orbitals can distort a crystal far more than it really does."], "caution": "Some of these results are doubtful; see the notes after them.", "structure": {"cell": {"a": 9.513, "b": 5.437, "c": 5.437, "beta": 124.81}, "sites": [["Sr", "4i", 0.2499, 0, 0.7499], ["Cr", "2a", 0, 0, 0], ["Ti", "2d", 0, 0.5, 0.5], ["O", "4i", 0.2514, 0, 0.2467], ["O", "8j", 0.0025, 0.2453, 0.2478]], "relaxed_in": "r²SCAN+U (U = 1 eV on Cr and 1.4 eV on Ti)", "before_relaxation": {"source": "a calculated one from the Alexandria database", "space_group": "Fm-3m", "cell": {"a": 7.818}, "sites": [["Sr", "8c", 0.25, 0.25, 0.25], ["Cr", "4a", 0, 0, 0], ["Ti", "4b", 0.5, 0.5, 0.5], ["O", "24e", 0.2482, 0, 0]]}}, "values": {"formation_energy_eV_per_atom": -3.046, "energy_above_hull_meV_per_atom": 16, "band_gap_eV": 0.16, "gap_is_direct": false, "least_direct_gap_eV": 0.23, "density_g_per_cm3": 5.34, "volume_Å3_per_atom": 11.54, "magnetic_order": "antiferromagnetic", "kind_of_order_is_decided_in_this_method": true, "net_moment_μB_per_formula_unit": 0.0, "dimensions_of_bonding": 3, "is_polar": false, "nearest_neighbours_Å": {"Cr–O": 1.89, "Ti–O": 1.94, "Sr–O": 2.69}, "neighbours": {"Sr": "12 O at 2.69 to 2.76 Å [SrO₁₂ cuboctahedron]", "Cr": "6 O (4 at 1.89 and 2 at 1.96 Å) [CrO₆ octahedron]", "Ti": "6 O (2 at 1.94 and 4 at 1.96 Å) [TiO₆ octahedron]", "O1": "1 Ti at 1.94 Å, 1 Cr at 1.96 Å (Ti–O–Cr 179°) and 4 Sr (1 at 2.69, 2 at 2.72 and 1 at 2.74 Å)", "O2": "1 Cr at 1.89 Å, 1 Ti at 1.96 Å (Cr–O–Ti 179°) and 4 Sr (2 at 2.73, 1 at 2.75 and 1 at 2.76 Å)"}, "shortest_distances_of_other_pairs_Å": {"Sr–Cr": 3.35, "Sr–Ti": 3.35, "Sr–Sr": 3.84, "Cr–Ti": 3.84}, "lowest_mixture_of_other_formulas": [{"formula": "SrTiO3", "space_group": "I4/mcm", "share_of_atoms": 0.5, "formation_energy_eV_per_atom": -3.459, "structure_is_from": "the Materials Project"}, {"formula": "Sr3Cr2O8", "space_group": "C2", "share_of_atoms": 0.325, "formation_energy_eV_per_atom": -2.668, "structure_is_from": "the Materials Project"}, {"formula": "SrCr2O4", "space_group": "Pmmn", "share_of_atoms": 0.175, "formation_energy_eV_per_atom": -2.66, "structure_is_from": "the Materials Project"}], "energy_above_that_mixture_meV_per_atom": 16}, "notes_on_the_results": {"notes": ["The crystal's structure is within 0.1 Å of space group Fm-3m.", "The crystal's relaxation began in space group Fm-3m with 10 atoms in the primitive cell, and didn't keep that symmetry.", "Through its 12 O, Sr shares faces with 6 Sr, 4 Cr and 4 Ti, and corners with 12 Sr. Through its 6 O, Cr shares faces with 8 Sr, and corners with 6 Ti. Through its 6 O, Ti shares faces with 8 Sr, and corners with 6 Cr.", "Against the structure on which the magnetic orders were first compared, the lowest one's relaxation strains the crystal by up to 1.1% and shifts atoms by up to 0.04 Å.", "Occupations of the d shells' natural orbitals, out of 1 for each spin, with U = 1 eV on Cr and 1.4 eV on Ti: Cr, majority 0.97 × 2, 0.42, 0.35 × 2 and minority 0.33, 0.31, 0.21, 0.17 × 2; Ti, 0.29, 0.28, 0.20 × 2, 0.18 in both spins.", "The electrons with a U may settle in several states, and this is the lowest that a search found in this cell. The orbitals with a U have less symmetry than the starting structure, and the atoms were free to follow.", "In our tests on oxides of tetravalent or pentavalent Cr, so narrow a gap in r²SCAN with a U was typically a quarter of HSE06's. So it may be several times too narrow, though the only one that we could set against measurement was too wide."]}, "run_times": {"relaxation_and_ground_state": ["The learned potential PET-OMat, first guess at the structure, which DFT may not use (10 atoms): 12 s on 4 vCPUs (AMD EPYC).", "r²SCAN+U single point (10 atoms, 5×5×5 k-mesh, spin-polarised): 8 s on 4 vCPUs (AMD EPYC).", "r²SCAN+U search for the lowest filling of the orbitals, 3 runs (spin-polarised, light settings): from 13 s (20 atoms, 12 k-points) to 68 s (10 atoms, 3×3×3 k-mesh) on 4 vCPUs (AMD EPYC), summing to 2.0 min.", "r²SCAN+U single point, 18 runs: from 8 s (10 atoms, 196 k-points, light settings) to 24 s (10 atoms, 72 k-points, spin-polarised) on 4 vCPUs (AMD EPYC), summing to 4.1 min.", "r²SCAN+U single point, 5 runs (20 atoms, spin-polarised, light settings): from 12 s to 18 s (both of those: 108 k-points) on 16 vCPUs (AMD EPYC), summing to 74 s.", "r²SCAN+U relaxation, 7 runs (spin-polarised): from 13 s (10 atoms, 7×7×7 k-mesh, 5 steps) to 2.2 min (20 atoms, 512 k-points, 7 steps) on 16 vCPUs (AMD EPYC), summing to 4.8 min.", "r²SCAN+U single point with band energies, 2 runs (20 atoms, 512 k-points, spin-polarised): 47 s (bands at 50 k-points) and 64 s (bands at 180 k-points) on 16 vCPUs (AMD EPYC).", "Together these used 2.5 vCPU-hours."]}}